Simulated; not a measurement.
{"formula": "KCd4P3", "space_group": "R-3m", "property": "phonon spectrum", "method": {"name": "harmonic phonons by finite displacements in r²SCAN", "program": "Our DFT code for the forces and phonopy 4.13 for the interpolation, with our own scripts for the force constants and sums", "known_error": "In our tests of r²SCAN, 11 of 136 crystals with a measured structure had an imaginary mode, and in 7 crystals whose lowest mode was at 20i to 73i cm⁻¹, VASP's lay within 9 cm⁻¹ of it."}, "notes": ["The LO–TO splitting is from Born charges and ε∞ found by perturbation theory in our DFT code with r²SCAN.", "The optical frequencies at Γ are without the shift of the longitudinal modes.", "The zone's boundary is listed only where a wave doubles the cell.", "The dispersion's lines are in the reciprocal axes of the conventional cell, and run from Γ up to the wave that doubles the primitive cell. A point with * is interpolated, which is least sure for the lowest branches, and can make a real mode imaginary. At ζ = 0 the longitudinal modes have their shift for that direction. On a superlattice under 10 Å across, a low mode with * can be off by half or more, as one was in our test of HfVGe. Here the interpolation may well make the lowest modes too soft.", "A negative frequency is an imaginary one.", "Wavevectors q are in the reciprocal axes of the conventional cell."], "caution": "Some of these results are doubtful; see the notes after them.", "structure": {"cell": {"a": 4.366, "c": 35.675}, "sites": [["K", "3a", 0, 0, 0], ["Cd", "6c", 0, 0, 0.1982], ["Cd", "6c", 0, 0, 0.409], ["P", "3b", 0, 0, 0.5], ["P", "6c", 0, 0, 0.2706]], "relaxed_in": "r²SCAN", "starting_structure": "a measured one from the Crystallography Open Database"}, "values": {"has_imaginary_modes": true, "most_imaginary_frequency_cm-1": -22, "most_imaginary_at": "q = (1/3, 1/3, 0)", "highest_frequency_cm-1": 304, "optical_frequencies_at_gamma_cm-1": [42, 42, 48, 48, 58, 61, 85, 85, 102, 102, 108, 135, 148, 148, 196, 246, 265, 265, 266, 266, 270], "highest_longitudinal_frequency_at_gamma_cm-1": 295, "frequencies_at_zone_boundary_cm-1": {"q = (0, 1/2, 1)": [1, 43, 46, 50, 54, 69, 72, 78, 88, 102, 109, 119, 123, 133, 139, 167, 181, 237, 246, 260, 287, 288, 302, 303], "q = (1/2, 0, 1/2)": [10, 42, 43, 54, 54, 69, 72, 78, 87, 102, 109, 117, 124, 124, 148, 168, 181, 235, 247, 260, 287, 288, 302, 303], "q = (0, 0, 3/2)": [23, 23, 32, 32, 38, 50, 51, 51, 71, 85, 85, 102, 102, 102, 148, 148, 155, 208, 265, 265, 266, 266, 270, 274]}, "dispersion_cm-1": {"(ζ, 0, 0)": {"ζ = 0": [0, 0, 0, 42, 45, 48, 48, 58, 61, 85, 85, 102, 102, 108, 135, 148, 196, 196, 246, 265, 266, 266, 270, 295], "ζ = 3/8*": [24, 39, 44, 53, 56, 69, 72, 75, 87, 101, 106, 111, 116, 127, 140, 169, 177, 235, 245, 260, 284, 284, 300, 302], "ζ = 3/4*": [32, 39, 43, 45, 50, 65, 70, 72, 85, 96, 99, 101, 103, 116, 131, 166, 174, 225, 248, 261, 276, 277, 292, 298], "ζ = 9/8*": [22, 30, 34, 41, 53, 55, 58, 67, 73, 80, 89, 95, 101, 107, 134, 154, 187, 203, 252, 263, 268, 269, 281, 292], "ζ = 3/2": [-1, 43, 46, 50, 54, 69, 72, 78, 88, 102, 109, 119, 123, 133, 139, 167, 181, 237, 246, 260, 287, 288, 302, 303]}, "(ζ, ζ, 0)": {"ζ = 0": [0, 0, 0, 42, 45, 48, 48, 58, 61, 85, 85, 102, 102, 108, 135, 148, 196, 196, 246, 265, 266, 266, 270, 295], "ζ = 1/6*": [29, 34, 49, 53, 58, 67, 75, 77, 88, 97, 98, 103, 104, 120, 131, 170, 178, 230, 243, 260, 280, 280, 294, 299], "ζ = 1/4*": [-6, 37, 63, 65, 65, 69, 71, 87, 92, 105, 105, 112, 115, 131, 132, 168, 199, 233, 244, 252, 288, 288, 302, 302], "ζ = 1/3": [-22, 49, 60, 61, 66, 70, 71, 87, 88, 109, 111, 113, 120, 131, 131, 163, 231, 231, 251, 251, 285, 286, 316, 316], "ζ = 1/2": [1, 43, 46, 50, 54, 69, 72, 78, 88, 102, 109, 119, 123, 133, 139, 167, 181, 237, 246, 260, 287, 288, 302, 303]}, "(0, 0, ζ)": {"ζ = 0": [0, 0, 0, 42, 42, 48, 48, 61, 70, 85, 85, 102, 102, 108, 148, 148, 151, 208, 265, 265, 266, 266, 270, 273], "ζ = 3/8*": [7, 7, 12, 41, 41, 49, 49, 60, 70, 85, 85, 102, 102, 107, 148, 148, 152, 208, 265, 265, 266, 266, 270, 273], "ζ = 3/4*": [14, 14, 23, 38, 38, 50, 50, 58, 71, 85, 85, 102, 102, 105, 148, 148, 153, 208, 265, 265, 266, 266, 270, 274], "ζ = 9/8*": [20, 20, 33, 35, 35, 51, 51, 54, 71, 85, 85, 102, 102, 103, 148, 148, 154, 208, 265, 265, 266, 266, 270, 274], "ζ = 3/2": [23, 23, 32, 32, 38, 50, 51, 51, 71, 85, 85, 102, 102, 102, 148, 148, 155, 208, 265, 265, 266, 266, 270, 274]}}, "density_of_states": {"bin_width_cm-1": 20, "percent_of_modes": [1, 5, 11, 14, 8, 14, 7, 1, 5, 2, 1, 4, 7, 4, 9, 5], "percent_imaginary": 0.9}, "mean_frequency_cm-1": null, "zero_point_energy_meV_per_atom": null, "vibrational_entropy_J_per_K_mol_atoms": null, "isochoric_heat_capacity_J_per_K_mol_atoms": null}, "ground_state": {"method": "r²SCAN", "program": "our DFT code", "energy_above_hull_meV_per_atom": 0, "magnetic_order": "none"}, "notes_on_the_results": {"notes": ["The force constants are from frozen waves at 4 distinct wavevectors, on a superlattice that is at least 8 Å across. One more wave was calculated, where the interpolation was imaginary.", "There are imaginary modes at 1 of the 5 wavevectors that were calculated. The lowest calculated mode is 22i cm⁻¹ at q = (1/3, 1/3, 0). It has 95% of its kinetic energy on Cd. Cd moves furthest. So the crystal would probably distort at 0 K, unless zero-point motion prevents it. Heat can make such a structure stable, which harmonic phonons can't show.", "The sums over the modes don't count as values, since they need every mode to be real. With every imaginary mode, which is 0.9% of all, taken as a real one of the same size, the sums over the zone give a mean frequency of 143 cm⁻¹, a zero-point energy of 26.7 meV per atom, and at 298 K an entropy of 40.7 and a heat capacity of 23.6 J/(K·mol of atoms).", "The remaining notes are on the crystal's structure and ground state.", "In r²SCAN, a gap as narrow as this crystal's is often half the real one, or less."]}, "run_times": {"this_property": ["Our DFT code, r²SCAN single point, 2 runs (8 atoms): 15 s (392 k-points) and 22 s (288 k-points) on 4 vCPUs (AMD EPYC).", "Our DFT code, r²SCAN single point, 47 runs: from 16 s (8 atoms, 392 k-points) to 48 s (24 atoms, 96 k-points) on 16 vCPUs (AMD EPYC), summing to 26 min.", "Our DFT code, r²SCAN DFPT permittivity and Born charges with their ground state (8 atoms, 242 k-points, further k-points of its own for the field's response): 90 s on 16 vCPUs (AMD EPYC).", "phonopy, phonon spectrum and thermal properties from given force constants (8 atoms): 3 s on 4 vCPUs (AMD EPYC).", "phonopy, phonon density of states from given force constants (8 atoms): 2 s on 4 vCPUs (AMD EPYC).", "phonopy, phonon dispersion from given force constants (8 atoms): 2 s on 4 vCPUs (AMD EPYC).", "Together these used 7.3 vCPU-hours."]}}